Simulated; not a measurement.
{"formula": "Sc3Ir2", "space_group": "P-3m1", "property": "Bader charges", "method": {"name": "r²SCAN, with Bader's analysis of the density", "program": "our DFT code", "known_error": "In our tests on over 100 crystals, our DFT code's and VASP's mean charges of an element differed by 0.01 e in the median, and by about 0.3 e at most, in perchlorates, where our DFT code's match a calculation with all the electrons."}, "notes": ["A Bader charge is not an oxidation state: in a salt it's usually smaller, and in an alloy it also counts how the atoms share the space.", "Our own script averages the atoms' charges, and gives any maximum of the density on a bond between two like atoms of a non-metal or metalloid to those atoms.", "Electrons between the atoms, as in an electride, count as an atom's unless the density has a maximum there.", "The values leave out spin–orbit coupling."], "values": {"mean_charges_e": {"Sc": 1.54, "Ir": -2.3}, "mean_basin_volumes_Å3": {"Sc": 11.4, "Ir": 31.6}}, "structure": {"cell": {"a": 4.481, "c": 5.605}, "sites": [["Sc", "1a", 0, 0, 0], ["Sc", "2d", "1/3", "2/3", 0.3404], ["Ir", "2d", "1/3", "2/3", 0.8346]], "relaxed_in": "r²SCAN", "starting_structure": "a calculated one from the Alexandria database"}, "ground_state": {"method": "r²SCAN", "program": "our DFT code", "energy_above_hull_meV_per_atom": 31, "magnetic_order": "none"}, "run_times": {"this_property": ["Our DFT code, r²SCAN single point with Bader charges (5 atoms, 972 k-points): 13 s on 4 vCPUs (AMD EPYC)."]}}